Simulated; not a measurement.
{"formula": "SrAl2Te2Se2", "space_group": "Cccm", "property": "electric field gradients and quadrupole couplings", "method": {"name": "r²SCAN+rVV10", "program": "dft", "known_error": "In our tests on 74 crystals, 83 quadrupole couplings of various elements lay typically 10% from the measured ones, and within 25% four times in five, though small ones can be far off."}, "notes": ["The gradients are for atoms at rest. Vzz is the tensor's principal value of largest size. A coupling is the size of eQVzz/h, for the isotope's tabulated quadrupole moment Q (Stone, IAEA, INDC(NDS)-0833, 2021).", "Spin–orbit coupling is left out, which can move the gradients at and beside Te. In our tests it moved some heavy elements' by next to nothing, and Bi's in Bi₂Se₃ by over half.", "The remaining notes are on the crystal's structure and ground state.", "The gap in r²SCAN+rVV10 is typically 20 to 30% too narrow, by our tests."], "values": {"sites": {"Sr": {"Vzz_1e21_V_per_m2": -3.48, "asymmetry": 0.19, "isotope": "87Sr", "quadrupole_coupling_size_MHz": 25.7, "highest_NQR_line_MHz": 4.27}, "Al": {"Vzz_1e21_V_per_m2": 0.78, "asymmetry": 0.64, "Vzz_axis": "at 86° to its shortest bond (to Se)", "isotope": "27Al", "quadrupole_coupling_size_MHz": 2.75, "highest_NQR_line_MHz": 0.773}, "Te": {"Vzz_1e21_V_per_m2": -22.3, "asymmetry": 0.74}, "Se": {"Vzz_1e21_V_per_m2": -13.3, "asymmetry": 0.27}}}, "structure": {"cell": {"a": 6.496, "b": 11.502, "c": 11.281}, "sites": [["Sr", "4a", 0, 0, 0.25], ["Al", "8l", 0.0169, 0.2553, 0], ["Te", "8l", 0.2449, 0.9217, 0], ["Se", "8k", 0.25, 0.25, 0.1651]], "relaxed_in": "r²SCAN+rVV10", "starting_structure": "a calculated one, made by putting other elements into a structure from the Materials Project or the Crystallography Open Database and relaxing it with the learned potential PET-OMat"}, "ground_state": {"method": "r²SCAN+rVV10", "program": "dft", "energy_above_hull_meV_per_atom": 27, "magnetic_order": "none"}, "notes_on_the_results": {"notes": ["By Löwdin's projections, Al's p orbital along the axis of Vzz holds 0.61 electrons, and the two across it 0.57 each on average. These counts move charge from anions to cations, so they compare only between sites with like neighbours, and to about 0.03 electron. In our tests an imbalance of under 0.2 electron followed the gradient poorly."]}, "run_times": {"this_property": ["r²SCAN+rVV10 single point with electric field gradients (14 atoms, 108 k-points): 10 s on 16 vCPUs (AMD EPYC).", "r²SCAN+rVV10 single point (14 atoms, 108 k-points): 16 s on 16 vCPUs (AMD EPYC).", "Together these used 6.9 vCPU-minutes."]}}